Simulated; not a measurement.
{"formula": "As2Te3", "space_group": "C2/m", "property": "phonon spectrum", "method": {"name": "harmonic phonons by finite displacements in r²SCAN+rVV10", "program": "The DFT code for the forces and phonopy 4.13 for the interpolation, with our own scripts for the force constants and sums", "known_error": "In our tests of r²SCAN on insulators without moments, the highest optical frequency at Γ, without any longitudinal shift, was typically 1.3% from the measured one (91 crystals) and the entropy at 298 K 1.2% (62), with nine in ten within about 6 and 4%, but one soft polar mode was 30% too low."}, "notes": ["The force constants are from frozen waves at 6 distinct wavevectors, on a superlattice that is at least 8 Å across. One 10.5 Å across wasn't run, since it might have passed our limits on one calculation's memory, time or number of runs.", "The LO–TO splitting is from Born charges and ε∞ found by perturbation theory with r²SCAN.", "The sums over the modes are given whether or not the crystal survives to each temperature, and leave out anharmonicity and thermal expansion.", "An instability between the calculated wavevectors could be missed, as could a weak one to a uniform strain.", "The Debye temperature is that of a Debye spectrum with the same mean frequency, and can lie far from the usual one, which rests on the sound waves.", "The dispersion's lines are in the reciprocal axes of the conventional cell, and run from Γ up to the wave that doubles the primitive cell. A point with * is interpolated, which is least sure for the lowest branches, and can make a real mode imaginary. At ζ = 0 the longitudinal modes have their shift for that direction. On a superlattice under 10 Å across, a low mode with * can be off by half or more, as one was in our test of HfVGe. Here the interpolation may well make the lowest modes too soft.", "Wavevectors q are in the reciprocal axes of the conventional cell.", "The values leave out spin–orbit coupling.", "The remaining notes are on the crystal's structure and ground state.", "Without spin–orbit coupling, a narrow gap in r²SCAN+rVV10 of a compound of Sb, Te, Hg or Tl can be too wide as well as too narrow.", "With spin–orbit coupling a gap in r²SCAN+rVV10 is usually too narrow, so it needn't be nearer the real one than the gap without."], "caution": "Some of these results are doubtful; see the notes after them.", "structure": {"cell": {"a": 14.624, "b": 4.022, "c": 9.994, "beta": 94.77}, "sites": [["As", "4i", 0.1179, 0, 0.4386], ["As", "4i", 0.295, 0, 0.8586], ["Te", "4i", 0.1284, 0, 0.9681], ["Te", "4i", 0.2787, 0, 0.336], ["Te", "4i", 0.465, 0, 0.712]], "relaxed_in": "r²SCAN+rVV10", "starting_structure": "a measured one from the Crystallography Open Database"}, "values": {"has_imaginary_modes": false, "highest_frequency_cm-1": 208, "optical_frequencies_at_gamma_cm-1": [38, 41, 49, 49, 59, 68, 69, 76, 81, 91, 93, 102, 106, 107, 108, 108, 124, 131, 136, 138, 141, 179, 182, 188, 197, 201, 203], "frequencies_at_zone_boundary_cm-1": {"q = (1, 0, 0)": [19, 23, 36, 41, 43, 47, 49, 55, 69, 71, 81, 85, 87, 95, 100, 107, 110, 110, 113, 124, 130, 134, 138, 142, 181, 183, 189, 198, 203, 205], "q = (0, 0, 1/2)": [24, 25, 34, 35, 39, 46, 52, 55, 61, 67, 82, 94, 95, 102, 103, 109, 110, 111, 116, 126, 133, 134, 136, 163, 178, 181, 187, 193, 204, 205], "q = (1, 0, 1/2)": [24, 28, 33, 37, 45, 50, 52, 56, 62, 69, 82, 92, 93, 97, 102, 106, 109, 112, 114, 124, 130, 135, 138, 160, 173, 174, 188, 191, 204, 207], "q = (1/2, 1/2, 0)": [47, 50, 55, 58, 60, 63, 72, 79, 80, 80, 85, 89, 93, 94, 102, 102, 112, 113, 116, 118, 125, 127, 132, 133, 166, 171, 181, 182, 195, 197], "q = (1/2, 1/2, 1/2)": [49, 50, 55, 61, 63, 66, 68, 70, 79, 81, 91, 92, 98, 99, 103, 104, 108, 110, 117, 118, 130, 130, 140, 141, 149, 153, 181, 185, 197, 197]}, "dispersion_cm-1": {"(ζ, 0, 0)": {"ζ = 0": [0, 0, 0, 38, 41, 49, 49, 59, 68, 69, 78, 81, 92, 93, 102, 106, 107, 108, 108, 124, 131, 136, 138, 142, 179, 182, 188, 201, 203, 203], "ζ = 1/2*": [13, 15, 26, 37, 43, 48, 51, 57, 68, 70, 78, 84, 90, 93, 101, 107, 108, 109, 110, 124, 131, 135, 138, 142, 181, 182, 189, 200, 203, 204], "ζ = 1": [19, 23, 36, 41, 43, 47, 49, 55, 69, 71, 81, 85, 87, 95, 100, 107, 110, 110, 113, 124, 130, 134, 138, 142, 181, 183, 189, 198, 203, 205]}, "(0, ζ, 0)": {"ζ = 0": [0, 0, 0, 38, 41, 49, 49, 59, 68, 69, 76, 91, 93, 101, 102, 106, 107, 108, 124, 131, 134, 138, 141, 161, 179, 182, 188, 197, 201, 203], "ζ = 1/2*": [47, 51, 52, 58, 61, 62, 74, 76, 79, 82, 85, 88, 93, 94, 102, 102, 111, 113, 116, 118, 125, 127, 132, 133, 167, 170, 180, 181, 196, 197], "ζ = 1": [19, 23, 36, 41, 43, 47, 49, 55, 69, 71, 81, 85, 87, 95, 100, 107, 110, 110, 113, 124, 130, 134, 138, 142, 181, 183, 189, 198, 203, 205]}, "(0, 0, ζ)": {"ζ = 0": [0, 0, 0, 41, 47, 49, 49, 59, 68, 69, 81, 82, 93, 102, 102, 107, 108, 108, 118, 124, 131, 136, 138, 162, 179, 182, 188, 199, 201, 203], "ζ = 1/4*": [14, 20, 22, 37, 45, 46, 54, 55, 63, 69, 82, 88, 94, 102, 103, 105, 108, 113, 115, 125, 133, 135, 138, 163, 178, 182, 187, 196, 203, 205], "ζ = 1/2": [24, 25, 34, 35, 39, 46, 52, 55, 61, 67, 82, 94, 95, 102, 103, 109, 110, 111, 116, 126, 133, 134, 136, 163, 178, 181, 187, 193, 204, 205]}}, "density_of_states": {"bin_width_cm-1": 20, "percent_of_modes": [1, 6, 12, 12, 15, 16, 12, 7, 6, 12, 2]}, "mean_frequency_cm-1": 108, "mean_frequency_by_element_cm-1": {"As": 128, "Te": 95}, "debye_temperature_of_the_mean_frequency_K": 208, "widest_gap_cm-1": 0, "zero_point_energy_meV_per_atom": 20.2, "vibrational_free_energy_meV_per_atom": {"50 K": 19, "100 K": 11, "200 K": -18, "298 K": -58, "600 K": -228, "1000 K": -512}, "vibrational_entropy_J_per_K_mol_atoms": {"50 K": 8.2, "100 K": 19.7, "200 K": 35.0, "298 K": 44.5, "600 K": 61.7, "1000 K": 74.4}, "isochoric_heat_capacity_J_per_K_mol_atoms": {"50 K": 12.6, "100 K": 20.0, "200 K": 23.5, "298 K": 24.3, "600 K": 24.8, "1000 K": 24.9}, "isochoric_specific_heat_at_298_K_J_per_g_K": 0.228, "mean_on_site_force_constant_N_per_m": {"As": 85, "Te": 81}, "rms_displacement_along_one_axis_at_298_K_Å": null, "rms_displacement_along_one_axis_at_0_K_Å": null, "rms_displacement_by_axis_at_298_K_Å": null}, "measured": ["Measured: Debye temperature 179 K (polycrystal, calorimetric, low-temperature specific heat).", "Measured: heat capacity 127.93 J/(mol K) (298 K).", "Measured: heat capacity 30.471 cal/(mol K) (298 K).", "Measured: highest zone-centre phonon 200 cm⁻¹ (alpha, monoclinic, powder, 300 K, Raman spectroscopy).", "Measured: standard entropy 54.1 cal/(mol K) (298 K).", "Measured: standard entropy 226.4 J/(mol K), or 45.28 J/(K·mol of atoms) (monoclinic, 298.15 K).", "Measured: standard entropy 226.4 J/(mol K) (monoclinic, 298.15 K)."], "ground_state": {"method": "r²SCAN+rVV10", "program": "dft", "energy_above_hull_meV_per_atom": 0, "magnetic_order": "none"}, "notes_on_the_results": {"notes": ["No mode is imaginary at the wavevectors that were calculated. Between them the interpolation dips to 5i cm⁻¹ in a few modes, which is probably its own error.", "The optical frequencies at Γ are without the shift of the longitudinal modes, which takes none above the highest.", "The zone's boundary is listed only where a wave doubles the cell. The softest mode there has 65% of its kinetic energy on Te and 35% on As, and moves the atoms mostly along b. As moves furthest.", "The spectrum has no gap wider than 6 cm⁻¹.", "The displacements are unsettled and may be far off, and the sums at 50 to 200 K are less sure than the rest, since they rest on the longest waves, which the interpolation makes too soft."]}, "run_times": {"this_property": ["r²SCAN+rVV10 single point, 83 runs: from 13 s (10 atoms, 240 k-points) to 2.0 min (20 atoms, 120 k-points) on 16 vCPUs (AMD EPYC), summing to 78 min.", "r²SCAN DFPT permittivity and Born charges with their ground state (10 atoms, 120 k-points, 1,120-point k-mesh for the density and further k-points of its own for the field's response): 10 s on one H100 GPU.", "phonopy, phonon spectrum and thermal properties from given force constants (10 atoms): 3 s on 4 vCPUs (AMD EPYC).", "phonopy, phonon density of states from given force constants (10 atoms): 2 s on 4 vCPUs (AMD EPYC).", "phonopy, phonon dispersion from given force constants (10 atoms): 1 s on 4 vCPUs (AMD EPYC).", "Together these used 21 vCPU-hours and 10 s of an H100."]}}